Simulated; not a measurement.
{"property": "core-level binding energies and their shifts (XPS)", "surface": "bare Mo(110)", "species": "HfCp2Cl2 (dichlorobis(cyclopentadienyl)hafnium), after a reaction on the surface. It is split into C10H9ClHf (bonded to the surface's Mo), H (bonded to the surface's Mo) and Cl (bonded to the surface's Mo). Within the adsorbate 1 Hf–Cl and 1 C–H bonds opened.", "structure_from": "r²SCAN+rVV10 in our DFT code relaxed it, after a search with a learned potential. That search was for the whole adsorbate and met this product on the way, so other products may lie lower, and the barrier to it wasn't calculated. In that functional it lies at -3.89 eV from the clean slab and the free adsorbate.", "series": ["Core levels of the products of the adsorption of compounds of Hf on bare Mo(110), changing the ligands", "Core levels of the products of the adsorption of HfCp2Cl2 on the close-packed faces of bare metals, changing the metal", "Core levels of the products of the adsorption of HfCp2Cl2 on the metals, nitrides and oxides that meet in selective deposition, changing the surface"], "slab": "The slab was cut from the bulk crystal, with 4 atomic layers. The lowest 2 are held at the bulk's places. Here its cell has 64 Mo, Hf, 10 C, 10 H and 2 Cl in all, on 1.12 nm², which makes 0.89 of the added species per nm².", "definition": "A binding energy is the energy that takes one electron out of that atom's core shell, with the other electrons relaxed and the nuclei held, as in the main line of an X-ray photoelectron spectrum (XPS). It counts from the Fermi level. For a shift from a gas, the clean face's work function is added. A shift is this line less the other, so that a positive one is a higher binding energy. Its initial-state part is the change in the depth of the shell's Kohn–Sham level without a hole, and its final-state part is the rest, which is negative where the hole is better screened. Satellites, multiplets and vibrations are left out.", "method": "Plane-wave PAW DFT in VASP 6.6.1, in r²SCAN, RPBE and PBEsol, all on that one structure, with a cutoff of 450 eV, real-space projectors, Gaussian smearing of 0.15 eV, a Γ-centred 3×3 mesh, and the Coulomb kernel cut off across the vacuum. The PAW files are Mo_sv, Hf_sv_GW, C, H and Cl_GW. Each energy is the difference of two self-consistent total energies, with and without the hole (ΔSCF). The hole is spherical and has no spin, and the rest of the core is frozen. The runs have no spin. The electron goes to the Fermi level. Our own classical correction, for a charge and its mirror image with the calculated dipole, takes out the repulsion of the hole's periodic images. Charges are Bader's, from critic2, and count the hole's own. They're only a rough guide to a shift, since a hole makes its atom's basin swell, and the border between two atoms of one element moves easily. So a species' gain of Bader electrons overstates what the hole draws from the slab, most of all where its atom is bonded to the surface. A bond here is a distance within about 0.4 Å of the sum of two covalent radii.", "scale": "The calculation gives only differences, so each functional is made to match one measured line of each element, which no shift depends on: Hf 4f7/2 at 14.2 eV from the Fermi level in hafnium (as given by the X-Ray Data Booklet); Cl 2p3/2 at 207.39 eV in HCl gas (as given by Beach, 1985); C 1s at 290.84 eV in CH4 gas (as given by Wang and Chong, 2025); Mo 3d5/2 at 227.9 eV from the Fermi level in molybdenum (as given by the X-Ray Data Booklet).", "known_errors": "Our lab check was on faces of metals, clean and with atoms or small molecules. r²SCAN missed 19 measured shifts of the substrate's own top atoms by 0.07 eV on average, or 20% of their mean size (RPBE by 0.06 eV and PBEsol by 0.06 eV), and by 0.1 at most, and had the right sign in 15 of the 15 of 0.2 eV or more. It missed 34 binding energies by 0.20 eV on average, or 0.05% (RPBE by 0.26 eV and PBEsol by 0.27 eV), and by 0.7 at most. In a change of those from one species or surface to another it missed by 0.29 eV, or 23% of the changes' mean size. That met our own marks. It had no case like this one, with such a species on this sort of substrate, so these values' errors may be larger. A transition metal's own line in a compound is less sure: r²SCAN missed 6 measured shifts of Ti, Cr, Fe and Co between gases by 0.45 eV on average, or 18% (HSE06 by 0.30 eV). The scale of Hf is set in a metallic crystal, and carries over to other materials less well. On such scales r²SCAN's binding energies of gases were off from measurements by -0.1 to +0.1 eV for Sn, -1.2 to -0.3 eV for Ti, -1.1 to -0.3 eV for Cr, +0.3 to +0.4 eV for Fe and +0.2 to +0.9 eV for Co (at most 0.3%), and no other element was tested. A distance between such a line and another element's has that error too, and shifts between like compounds should be surer. On the molecules by which we chose the PAW files, r²SCAN's shifts differed on average from those of all-electron PySCF, whose whole core relaxes, by 0.04 eV for Hf (2%; 3 molecules; 0.25 eV in the final-state part alone), 0.09 eV for Cl (3%; 7 molecules; 0.03 eV in the final-state part alone), 0.05 eV for C (1%; 10 molecules; 0.03 eV in the final-state part alone) and 0.17 eV for Mo (3%; 4 molecules; 0.04 eV in the final-state part alone). In tests on Al, Cu or Ru, a line moved by 0.02 eV on average and 0.07 at most with the holes twice as far apart, at the same coverage (6 holes, in PBEsol); by 0.01 eV on average and 0.02 at most with a finer k-mesh (6 holes, in PBEsol); by 0.04 eV on average and 0.14 at most with a cutoff of 600 eV and exact projectors (6 holes, in r²SCAN). At the top of a tall species the holes' distance moved one by 0.11 eV. No thicker slab of a metal was tested. No shift of a surface species from a free molecule was checked against measurements, and such a one also has the error of the face's vacuum level. The lines are for this coverage, and include the field of the species in the other cells. In three PBEsol tests outside metals, a quarter of the coverage moved a line by 0.14 to 0.37 eV, or 14 to 27% of the species' change to the vacuum level. A line also depends on its structure: bonds 0.02 Å shorter moved one molecule's Hf 4f by 0.22 eV.", "not_calculated": "The lines of 1 further sort of atom in or beside the species.", "substrate": {"about": "Its own lines are of a hole in a supercell of 64 atoms of the bulk crystal, at the slab's calculated lattice. The scales' crystals have lattices of their own, so even a pure metal's line can differ a little from the one that sets its scale.", "binding_energy_eV": {"Mo 3d5/2": {"r²SCAN": 227.9, "RPBE": 227.9, "PBEsol": 227.9}}, "clean_face's_work_function_eV": {"r²SCAN": 4.63, "RPBE": 4.45, "PBEsol": 4.74}, "work_function_with_the_species_in_r²SCAN_eV": 3.17}, "lines": [{"line": "Hf 4f7/2", "atom": "Hf1", "which_is": "Hf in C10H9ClHf, bonded to 10 C and Cl, and to 3 Mo of the surface", "atoms_like_it_with_itself": 1, "bond_lengths_ang": {"C": "2.46 to 2.63", "Cl": [2.73], "surface Mo": [2.84, 2.98, 3.33]}, "height_over_the_clean_face's_outermost_heavy_atom_ang": 2.5, "binding_energy_eV": {"r²SCAN": 15.49, "RPBE": 15.41, "PBEsol": 15.35}, "shifts": [{"from": "free HfCp2Cl2's Hf bonded to 2 Cl and 10 C", "eV": {"r²SCAN": -2.08, "RPBE": -2.09, "PBEsol": -1.86}, "initial-state_part_in_r²SCAN_eV": 0.52, "final-state_part_in_r²SCAN_eV": -2.6}], "in_r²SCAN": {"bader_charge_without_and_with_the_hole_e": [1.73, 1.34], "species'_gain_of_bader_electrons_with_the_hole": 1.17, "correction_for_the_hole's_images_already_included_eV": 0.0}}, {"line": "Cl 2p3/2", "atom": "Cl2", "which_is": "Cl, bonded to 3 Mo of the surface", "atoms_like_it_with_itself": 1, "bond_lengths_ang": {"surface Mo": [2.5, 2.6, 2.63]}, "height_over_the_clean_face's_outermost_heavy_atom_ang": 2.0, "binding_energy_eV": {"r²SCAN": 199.36, "RPBE": 199.39, "PBEsol": 199.42}, "shifts": [{"from": "free HfCp2Cl2's Cl bonded to Hf", "eV": {"r²SCAN": -0.2, "RPBE": -0.31, "PBEsol": -0.12}, "initial-state_part_in_r²SCAN_eV": 2.45, "final-state_part_in_r²SCAN_eV": -2.65}], "in_r²SCAN": {"bader_charge_without_and_with_the_hole_e": [-0.68, -0.13], "species'_gain_of_bader_electrons_with_the_hole": 0.53, "correction_for_the_hole's_images_already_included_eV": 0.0}}, {"line": "C 1s", "atom": "C3", "which_is": "C in C10H9ClHf, bonded to 2 C and Hf, and to 2 Mo of the surface", "atoms_like_it_with_itself": 1, "bond_lengths_ang": {"C": [1.44, 1.45], "Hf": [2.63], "surface Mo": [2.22, 2.47]}, "height_over_the_clean_face's_outermost_heavy_atom_ang": 1.9, "binding_energy_eV": {"r²SCAN": 284.17, "RPBE": 284.2, "PBEsol": 284.36}, "shifts": [{"from": "free HfCp2Cl2's C bonded to H, 2 C and Hf", "eV": {"r²SCAN": -1.74, "RPBE": -1.78, "PBEsol": -1.52}, "initial-state_part_in_r²SCAN_eV": 1.0, "final-state_part_in_r²SCAN_eV": -2.74}], "in_r²SCAN": {"bader_charge_without_and_with_the_hole_e": [-0.45, -1.24], "species'_gain_of_bader_electrons_with_the_hole": 0.86, "correction_for_the_hole's_images_already_included_eV": 0.0}}, {"line": "Cl 2p3/2", "atom": "Cl4", "which_is": "Cl in C10H9ClHf, bonded to Hf, and to 3 Mo of the surface", "atoms_like_it_with_itself": 1, "bond_lengths_ang": {"Hf": [2.73], "surface Mo": [2.59, 2.66, 2.77]}, "height_over_the_clean_face's_outermost_heavy_atom_ang": 2.1, "binding_energy_eV": {"r²SCAN": 199.76, "RPBE": 199.75, "PBEsol": 199.8}, "shifts": [{"from": "free HfCp2Cl2's Cl bonded to Hf", "eV": {"r²SCAN": 0.2, "RPBE": 0.06, "PBEsol": 0.26}, "initial-state_part_in_r²SCAN_eV": 2.9, "final-state_part_in_r²SCAN_eV": -2.7}], "in_r²SCAN": {"bader_charge_without_and_with_the_hole_e": [-0.7, -0.15], "species'_gain_of_bader_electrons_with_the_hole": 0.61, "correction_for_the_hole's_images_already_included_eV": 0.0}}, {"line": "C 1s", "atom": "C5", "which_is": "C in C10H9ClHf, bonded to H, 2 C and Hf, and to Mo of the surface", "atoms_like_it_with_itself": 2, "bond_lengths_ang": {"H": [1.1], "C": [1.42, 1.45], "Hf": [2.53], "surface Mo": [2.66]}, "height_over_the_clean_face's_outermost_heavy_atom_ang": 2.6, "binding_energy_eV": {"r²SCAN": 284.4, "RPBE": 284.38, "PBEsol": 284.49}, "shifts": [{"from": "free HfCp2Cl2's C bonded to H, 2 C and Hf", "eV": {"r²SCAN": -1.51, "RPBE": -1.6, "PBEsol": -1.38}, "initial-state_part_in_r²SCAN_eV": 1.18, "final-state_part_in_r²SCAN_eV": -2.69}], "in_r²SCAN": {"bader_charge_without_and_with_the_hole_e": [-0.32, -1.3], "species'_gain_of_bader_electrons_with_the_hole": 0.81, "range_of_the_like_atoms'_initial-state_shifts_from_this_one_eV": [0.0, 0.29], "correction_for_the_hole's_images_already_included_eV": 0.0}}, {"line": "C 1s", "atom": "C6", "which_is": "C in C10H9ClHf, bonded to H, 2 C and Hf", "atoms_like_it_with_itself": 7, "bond_lengths_ang": {"H": [1.08], "C": [1.41, 1.42], "Hf": [2.51]}, "height_over_the_clean_face's_outermost_heavy_atom_ang": 3.9, "binding_energy_eV": {"r²SCAN": 285.04, "RPBE": 284.97, "PBEsol": 285.05}, "shifts": [{"from": "free HfCp2Cl2's C bonded to H, 2 C and Hf", "eV": {"r²SCAN": -0.87, "RPBE": -1.01, "PBEsol": -0.82}, "initial-state_part_in_r²SCAN_eV": 1.28, "final-state_part_in_r²SCAN_eV": -2.15}], "in_r²SCAN": {"bader_charge_without_and_with_the_hole_e": [-0.13, -1.3], "species'_gain_of_bader_electrons_with_the_hole": 0.85, "range_of_the_like_atoms'_initial-state_shifts_from_this_one_eV": [-0.23, 0.13], "correction_for_the_hole's_images_already_included_eV": -0.02}}, {"line": "Mo 3d5/2", "atom": "Mo7", "which_is": "surface Mo bonded to H and 10 Mo, and to C and Hf of the species", "atoms_like_it_with_itself": 2, "bond_lengths_ang": {"H": [2.04], "Mo": "2.67 to 3.19", "species C": [2.47], "species Hf": [2.98]}, "height_over_the_clean_face's_outermost_heavy_atom_ang": 0.1, "binding_energy_eV": {"r²SCAN": 227.79, "RPBE": 227.78, "PBEsol": 227.78}, "shifts": [{"from": "the substrate's own line", "eV": {"r²SCAN": -0.11, "RPBE": -0.12, "PBEsol": -0.12}, "initial-state_part_in_r²SCAN_eV": 0.0, "final-state_part_in_r²SCAN_eV": -0.11}], "in_r²SCAN": {"bader_charge_without_and_with_the_hole_e": [0.18, -0.28], "range_of_the_like_atoms'_initial-state_shifts_from_this_one_eV": [0.0, 0.16], "correction_for_the_hole's_images_already_included_eV": 0.0}}, {"line": "Mo 3d5/2", "atom": "Mo8", "which_is": "surface Mo bonded to H and 10 Mo, and to Cl of the species", "atoms_like_it_with_itself": 1, "bond_lengths_ang": {"H": [1.97], "Mo": "2.66 to 3.19", "species Cl": [2.63]}, "height_over_the_clean_face's_outermost_heavy_atom_ang": 0.0, "binding_energy_eV": {"r²SCAN": 227.73, "RPBE": 227.72, "PBEsol": 227.72}, "shifts": [{"from": "the substrate's own line", "eV": {"r²SCAN": -0.17, "RPBE": -0.18, "PBEsol": -0.17}, "initial-state_part_in_r²SCAN_eV": 0.0, "final-state_part_in_r²SCAN_eV": -0.17}], "in_r²SCAN": {"bader_charge_without_and_with_the_hole_e": [0.23, -0.21], "correction_for_the_hole's_images_already_included_eV": 0.0}}, {"line": "Mo 3d5/2", "atom": "Mo9", "which_is": "surface Mo bonded to 10 Mo, and to Cl and Hf of the species", "atoms_like_it_with_itself": 1, "bond_lengths_ang": {"Mo": "2.57 to 3.23", "species Cl": [2.66], "species Hf": [2.84]}, "height_over_the_clean_face's_outermost_heavy_atom_ang": -0.1, "binding_energy_eV": {"r²SCAN": 227.51, "RPBE": 227.52, "PBEsol": 227.53}, "shifts": [{"from": "the substrate's own line", "eV": {"r²SCAN": -0.39, "RPBE": -0.38, "PBEsol": -0.37}, "initial-state_part_in_r²SCAN_eV": -0.3, "final-state_part_in_r²SCAN_eV": -0.09}], "in_r²SCAN": {"bader_charge_without_and_with_the_hole_e": [-0.08, -0.52], "correction_for_the_hole's_images_already_included_eV": 0.0}}, {"line": "Mo 3d5/2", "atom": "Mo10", "which_is": "surface Mo bonded to 10 Mo, and to Cl of the species", "atoms_like_it_with_itself": 4, "bond_lengths_ang": {"Mo": "2.66 to 3.14", "species Cl": [2.77]}, "height_over_the_clean_face's_outermost_heavy_atom_ang": 0.0, "binding_energy_eV": {"r²SCAN": 227.71, "RPBE": 227.69, "PBEsol": 227.7}, "shifts": [{"from": "the substrate's own line", "eV": {"r²SCAN": -0.19, "RPBE": -0.21, "PBEsol": -0.2}, "initial-state_part_in_r²SCAN_eV": -0.04, "final-state_part_in_r²SCAN_eV": -0.15}], "in_r²SCAN": {"bader_charge_without_and_with_the_hole_e": [0.06, -0.36], "correction_for_the_hole's_images_already_included_eV": 0.0}}], "agreement_of_the_functionals": {"shifts_whose_sign_they_agree_on": 9, "shifts_whose_sign_they_disagree_on": 0, "other_shifts_within_0.1_eV_of_zero_in_one_or_more": 1, "their_mean_span": "0.13 eV, or 18% of the shifts' mean size"}, "clean_face's_top_atoms'_binding_energies_in_r²SCAN_eV": ["Mo bonded to 10 Mo, 0.0 Å deep: 227.71", "Mo bonded to 14 Mo, 2.1 Å deep: 228.03"], "structure": {"about": "In Å, with z along the outward normal. The atoms with lines are numbered, and the rest of the species and the slab's nearest atoms follow.", "cell_ang": [[10.891, 0.0, 0.0], [-3.63, 10.268, 0.0], [0.0, 0.0, 23.0]], "atoms": ["Hf1 0.00 0.00 0.00", "Cl2 4.95 -4.46 -0.50", "C3 -2.38 0.96 -0.58", "Cl4 -0.21 -2.69 -0.41", "C5 -2.51 -0.33 0.07", "C6 1.84 -0.95 1.43", "Mo7 -0.84 1.49 -2.44", "Mo8 4.64 -6.17 -2.47", "Mo9 0.04 -1.18 -2.58", "Mo10 -1.78 -3.64 -2.49", "C -1.54 1.04 1.61", "C -1.73 1.78 0.42", "C -2.01 -0.28 1.39", "H -1.14 1.43 2.54", "H -1.50 2.83 0.30", "H -3.06 -1.21 -0.30", "H -2.05 -1.08 2.12", "C 1.60 1.33 1.34", "C 1.33 0.18 2.12", "C 2.47 -0.49 0.25", "C 2.31 0.92 0.18", "H 1.32 2.35 1.57", "H 0.82 0.16 3.06", "H 1.79 -1.97 1.76", "H 3.17 -1.11 -0.34", "H 2.90 1.62 -0.46", "H 4.16 -7.73 -1.35", "Mo 1.82 1.50 -2.35", "Mo 2.79 -1.09 -2.48", "Mo -3.52 1.52 -2.39", "Mo -2.67 -1.05 -2.49", "Mo 3.63 -3.60 -2.45", "Mo -0.86 -2.39 -4.67", "Mo 1.03 -3.68 -2.45", "Mo 6.44 -3.67 -2.48", "Mo 5.51 -4.91 -4.64", "Mo -2.67 -4.94 -4.63", "Mo 0.98 0.23 -4.64", "Mo -1.76 0.21 -4.63", "Mo 3.71 -7.50 -4.64", "Mo 8.26 -8.78 -2.54", "Mo -0.82 -6.22 -2.51", "Mo 7.39 -6.26 -2.51", "Mo -1.79 4.10 -2.53", "Mo 1.89 -2.37 -4.65", "Mo -3.55 -2.36 -4.65", "Mo 6.42 -7.48 -4.63", "Mo 2.79 -4.92 -4.63", "Mo 0.07 -4.92 -4.64", "Mo -2.66 2.78 -4.64"]}, "run_times": ["the ground state of a slab in VASP, in PBEsol and then RPBE and then r²SCAN (87 atoms): 2,410 s on 16 vCPUs (Intel Xeon).", "a core hole of a slab in VASP, in PBEsol and then RPBE and then r²SCAN, 10 runs (87 atoms): 2,740 to 4,965 s each on 16 vCPUs (AMD EPYC, Intel Xeon)."]}